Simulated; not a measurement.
{"material": "amorphous Ta₉₃Si₇ oxide", "family": "amorphous high-κ oxides", "design": {"base": "Ta", "second": "Si", "second_percent": 7, "third": null, "third_percent": 0, "fourth": null, "fourth_percent": 0, "nitrogen": 0}, "nominal_atomic_percent": {"O": 71.14, "Si": 2.02, "Ta": 26.84}, "method": "One cell of this glass, which learned potentials quenched from the melt and DFT then relaxed. One cell's values scatter about the glass's. Springs kept the hot anions from pairing. So fast a quench leaves more disorder than a real glass has, and the composition may really crystallise or unmix. VASP then calculated the cells in r²SCAN+rVV10 at one k-point, without spin. A cell counts as relaxed if no force is over 0.15 eV/Å. A learned potential proposes how the ions follow a strain or a field, and directions in which it slides are pinned. That can leave one cell's modulus a fifth too high. The moduli are Voigt's averages, an upper bound. Neighbours are counted within 1.32 times the cation's usual distance to its three nearest anions, and their means are over the cations. The mean bond length averages each kind of bond's median. The formation energy is from the elements' crystals and molecules, whose runs had their own cutoff and k-meshes, with no correction. The electrons' responses are plain r²SCAN's. The spectrum is of independent electrons on a finer mesh, with the empty bands raised by HSE06's shift. Tauc's line is fitted where α is 30,000 to 200,000 per cm, and no gap is given where it ends well below the cells' lowest transitions. The index is at 633 nm, from ε∞ in a finite field, with that spectrum's dispersion.", "check_against_measurements": {"summary": "Against measurements on dense films and bulk glasses of oxides and oxynitrides, this method's mean error, and its root-mean-square error in a change, were: density 1% low and 5% (45 cases); Young's modulus 18% low and 21% (29 cases); index 1% high and 3% (34 cases); dielectric constant κ 3% low and 37% (76 cases); Tauc gap 13% low and 23% (31 cases, and 1 with no value). Over amorphous materials of all sorts, they were 1% high and 2% for 50 bond lengths, and 1% high and 13% for 53 coordination numbers. No formation energy or thermal conductivity was compared.", "properties": {"density": {"bar": "met", "least_change_taken_as_resolved": "12%"}, "Young's modulus": {"bar": "missed, with an error in a change of 21% (23% among films), against a bar of 11% and 64% for predicting no change", "least_change_taken_as_resolved": "26%"}, "refractive index": {"bar": "missed, with an error in a change of 4.1% among films, against a bar of 3.5% and 19% for predicting no change", "least_change_taken_as_resolved": "7%"}, "dielectric constant κ": {"bar": "missed, with an error in a change of 37% (45% among films), against a bar of 15% and 90% for predicting no change", "least_change_taken_as_resolved": "57%"}, "Tauc gap": {"bar": "missed, with an error in a change of 23%, against a bar of 9% and 39% for predicting no change", "least_change_taken_as_resolved": "26%"}, "mean bond length": {"bar": "missed, with an error in a change of 2.7% among films, against a bar of 2% and 22% for predicting no change", "least_change_taken_as_resolved": "4%"}, "mean coordination number": {"bar": "missed, with an error in a change of 13% (15% among films), against a bar of 10% and 69% for predicting no change", "least_change_taken_as_resolved": "17%"}}}, "atoms_in_the_cell": {"O": 69, "Si": 2, "Ta": 26}, "density_g_per_cm3": 6.91, "youngs_modulus_gpa": 85.967, "mean_coordination": 5.286, "mean_bond_length_angstrom": 1.93, "formation_energy_ev_per_atom": -3.014, "bulk_modulus_gpa": 54.781, "shear_modulus_gpa": 34.707, "failures": [], "structure_from_the_learned_potential": {"cubic_cell_side_angstrom": 11.23, "positions_angstrom": {"O": [[4.821, 2.153, 9.093], [4.003, 3.606, 3.41], [7.862, 3.775, 6.547], [7.849, 7.511, 3.047], [9.482, 5.59, 10.526], [10.593, 10.778, 6.742], [5.241, 7.201, 2.227], [4.478, 0.847, 3.983], [5.725, 9.762, 10.683], [3.286, 7.625, 6.949], [6.084, 8.235, 7.427], [0.042, 6.405, 8.193], [5.726, 3.744, 1.429], [10.139, 5.702, 3.539], [10.131, 8.884, 8.599], [6.478, 1.842, 2.818], [2.953, 5.402, 5.823], [8.203, 1.34, 5.767], [5.573, 6.603, 5.214], [9.263, 3.863, 8.458], [9.771, 0.404, 2.014], [7.227, 11.045, 1.202], [8.271, 10.388, 10.065], [6.097, 5.509, 7.748], [10.881, 7.729, 10.942], [2.419, 5.453, 8.411], [10.394, 2.702, 10.636], [3.607, 8.499, 4.397], [7.605, 10.662, 4.12], [0.929, 8.224, 6.465], [10.094, 8.688, 4.582], [5.324, 9.902, 5.391], [2.76, 1.41, 2.224], [3.552, 8.416, 0.559], [1.486, 10.376, 4.474], [5.301, 3.828, 5.664], [1.852, 6.034, 10.936], [0.67, 1.197, 0.648], [10.216, 3.13, 5.338], [3.921, 4.505, 10.408], [8.54, 2.932, 0.79], [2.072, 8.659, 9.835], [8.249, 6.443, 5.746], [0.49, 5.581, 5.651], [7.853, 5.367, 1.512], [8.767, 1.259, 8.272], [6.339, 6.49, 10.807], [4.703, 1.755, 0.519], [3.307, 10.106, 2.529], [3.096, 11.184, 6.256], [1.531, 3.533, 9.955], [1.663, 3.41, 4.494], [11.144, 3.404, 2.458], [4.144, 10.442, 8.482], [7.222, 4.592, 3.977], [2.007, 7.227, 2.183], [10.909, 0.229, 9.471], [4.562, 7.654, 9.37], [1.054, 9.55, 1.167], [7.963, 10.2, 7.191], [6.942, 3.733, 10.111], [2.257, 1.138, 8.82], [5.663, 0.884, 6.891], [3.222, 2.514, 6.692], [3.094, 10.924, 10.98], [11.163, 2.375, 7.701], [8.162, 7.19, 8.917], [8.809, 2.39, 3.045], [7.718, 8.545, 0.635]], "Si": [[7.224, 9.958, 11.213], [2.385, 4.891, 9.932]], "Ta": [[5.204, 3.164, 10.603], [6.292, 6.942, 8.867], [4.834, 8.052, 6.038], [6.702, 5.02, 5.848], [3.415, 3.719, 5.291], [9.112, 7.07, 4.264], [4.497, 2.114, 2.442], [0.179, 9.621, 5.579], [3.895, 1.02, 7.767], [3.954, 9.328, 9.962], [6.995, 11.154, 5.997], [7.99, 0.586, 2.74], [8.862, 3.911, 10.233], [9.243, 2.54, 6.967], [2.035, 11.166, 1.172], [1.473, 7.87, 0.197], [3.565, 8.136, 2.432], [6.889, 6.974, 1.3], [3.537, 10.574, 4.578], [9.444, 10.672, 8.576], [1.669, 6.426, 6.954], [10.044, 7.158, 9.337], [7.405, 3.698, 2.365], [0.01, 4.225, 4.335], [0.642, 1.916, 9.317], [10.329, 2.15, 1.379]]}}, "structure_relaxed_by_dft": {"cubic_cell_side_angstrom": 11.212, "positions_angstrom": {"O": [[4.778, 2.122, 9.105], [4.044, 3.625, 3.405], [7.911, 3.78, 6.483], [7.845, 7.512, 3.043], [9.476, 5.593, 10.521], [10.565, 10.811, 6.746], [5.231, 7.176, 2.229], [4.479, 0.856, 3.995], [5.688, 9.719, 10.682], [3.288, 7.615, 6.963], [6.065, 8.228, 7.446], [0.045, 6.389, 8.18], [5.721, 3.742, 1.407], [10.119, 5.702, 3.533], [10.088, 8.861, 8.535], [6.488, 1.847, 2.823], [2.966, 5.398, 5.818], [8.226, 1.34, 5.719], [5.569, 6.597, 5.208], [9.25, 3.886, 8.427], [9.789, 0.416, 2.007], [7.225, 11.037, 1.178], [8.211, 10.362, 10.011], [6.102, 5.476, 7.744], [10.831, 7.75, 10.933], [2.416, 5.427, 8.4], [10.361, 2.717, 10.611], [3.583, 8.483, 4.397], [7.583, 10.625, 4.084], [0.946, 8.237, 6.477], [10.095, 8.705, 4.605], [5.321, 9.884, 5.37], [2.733, 1.413, 2.258], [3.513, 8.39, 0.567], [1.478, 10.389, 4.434], [5.317, 3.81, 5.676], [1.825, 6.024, 10.917], [0.695, 1.234, 0.566], [10.273, 3.094, 5.332], [3.925, 4.516, 10.409], [8.51, 2.913, 0.766], [2.033, 8.642, 9.818], [8.24, 6.452, 5.743], [0.504, 5.59, 5.627], [7.881, 5.356, 1.495], [8.72, 1.269, 8.251], [6.314, 6.458, 10.808], [4.702, 1.723, 0.546], [3.322, 10.078, 2.516], [3.075, 11.13, 6.257], [1.559, 3.501, 9.976], [1.693, 3.432, 4.456], [11.156, 3.427, 2.42], [4.146, 10.4, 8.464], [7.183, 4.602, 3.962], [1.963, 7.217, 2.189], [10.85, 0.209, 9.492], [4.514, 7.6, 9.375], [1.035, 9.559, 1.17], [7.932, 10.188, 7.152], [6.917, 3.713, 10.067], [2.239, 1.087, 8.794], [5.646, 0.89, 6.864], [3.211, 2.484, 6.671], [3.084, 10.902, 10.97], [11.146, 2.366, 7.765], [8.131, 7.165, 8.922], [8.825, 2.41, 3.019], [7.715, 8.523, 0.619]], "Si": [[7.197, 9.934, 11.185], [2.387, 4.877, 9.927]], "Ta": [[5.192, 3.155, 10.606], [6.258, 6.915, 8.872], [4.834, 8.051, 6.039], [6.709, 5.028, 5.852], [3.436, 3.712, 5.288], [9.119, 7.088, 4.268], [4.5, 2.104, 2.454], [0.198, 9.646, 5.598], [3.888, 1.001, 7.761], [3.915, 9.291, 9.948], [6.983, 11.16, 5.953], [7.995, 0.583, 2.72], [8.833, 3.922, 10.205], [9.27, 2.536, 6.958], [2.028, 11.162, 1.182], [1.443, 7.849, 0.218], [3.552, 8.099, 2.439], [6.89, 6.963, 1.314], [3.514, 10.548, 4.566], [9.41, 10.66, 8.544], [1.672, 6.425, 6.953], [10.02, 7.15, 9.318], [7.405, 3.702, 2.357], [0.031, 4.23, 4.306], [0.657, 1.876, 9.381], [10.313, 2.173, 1.359]]}}, "run_times": ["melt and quench on the learned potential PET-MAD-S 1.6 (with VASP's single points, to correct its pressure), 6 runs (97 atoms): 3,258 to 5,723 s each on 4 vCPUs (AMD EPYC, Intel Xeon).", "r²SCAN+rVV10 relaxation in VASP, 6 runs (97 atoms): 533 to 844 s each on 16 vCPUs (AMD EPYC).", "r²SCAN response to a field in VASP, 4 runs (97 atoms): 1,074 to 2,638 s each on 16 vCPUs (AMD EPYC, Intel Xeon).", "r²SCAN+rVV10 force constants in VASP, 4 runs (97 atoms): 591 to 1,080 s each on 16 vCPUs (AMD EPYC).", "r²SCAN+rVV10 elastic constants in VASP, 6 runs (97 atoms): 896 to 3,107 s each on 16 vCPUs (AMD EPYC, Intel Xeon).", "HSE06 levels in VASP, 4 runs (97 atoms): 245 to 403 s each on 16 vCPUs (AMD EPYC).", "r²SCAN optical spectrum in VASP, 4 runs (97 atoms): 467 to 883 s each on 16 vCPUs (AMD EPYC, Intel Xeon)."]}